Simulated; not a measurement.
{"formula": "BN", "space_group": "R3m", "property": "effective masses", "method": {"name": "r²SCAN+rVV10 without spin–orbit coupling or phonons, as the bare bands' conductivity masses, averaged over each edge's carriers at 300 K", "program": "The DFT code and BoltzTraP2 26.3.1", "known_error": "In our tests against HSE06 with spin–orbit coupling, r²SCAN's mean masses were 8% off for the electrons of 12 semiconductors and 13% off for the holes of nine, which were mostly too light."}, "notes": ["A carrier's mass is the harmonic mean over directions.", "The distance to the next band is the least at one k-point, among the states within 0.1 eV of the edge.", "Coordinates of k are in the reciprocal axes of the conventional cell.", "The remaining notes are on the crystal's structure and ground state.", "The gap in r²SCAN+rVV10 is typically 20 to 30% too narrow, by our tests."], "values": {"electron_mass_mₑ": 0.5, "electron_masses_by_direction_mₑ": {"in the ab plane": 0.43, "along c": 0.77}, "electron_density_of_states_mass_mₑ": 1.6, "effective_density_of_conduction_states_at_300_K_per_cm3": 5e+19, "conduction_bottom_at": "zone-boundary point k = (0, 0.5, 1)", "distance_to_the_next_conduction_band_eV": "over 5", "hole_mass_mₑ": 0.94, "hole_masses_by_direction_mₑ": {"in the ab plane": 0.68, "along c": 4.0}, "hole_density_of_states_mass_mₑ": 6.0, "effective_density_of_valence_states_at_300_K_per_cm3": 3.7e+20, "valence_top_at": "near k = (0.31, 0.31, 0)", "distance_to_the_next_valence_band_eV": "over 3"}, "structure": {"cell": {"a": 2.5, "c": 9.759}, "sites": [["B", "3a", 0, 0, 0], ["N", "3a", 0, 0, 0.333]], "relaxed_in": "r²SCAN+rVV10", "starting_structure": "a calculated one from the Open Quantum Materials Database"}, "ground_state": {"method": "r²SCAN+rVV10", "program": "dft", "energy_above_hull_meV_per_atom": 0, "magnetic_order": "none"}, "notes_on_the_results": {"notes": ["Electrons, whose edge lies at the zone-boundary point k = (0, 0.5, 1): 0.43 mₑ in the ab plane and 0.77 along c, with a harmonic mean of 0.50. Their density-of-states mass, with all bands and valleys, is 1.59 mₑ. At the edge's own wavevector, the next band lies 5.91 eV higher. Among the states within 0.1 eV of the edge, that vertical distance falls to about 5.80 eV.", "Holes, whose edge lies at a point near k = (0.31, 0.31, 0): 0.68 mₑ in the ab plane and 3.99 along c, with a harmonic mean of 0.94. Their density-of-states mass, with all bands and valleys, is 6.04 mₑ. At the edge's own wavevector, the next band lies over 3 eV lower. Among the states within 0.1 eV of the edge, that vertical distance stays over 3 eV.", "The remaining notes are on the crystal's structure and ground state.", "The crystal's relaxation began in space group Cm with 2 atoms in the primitive cell, and ended within 0.03 Å of the higher symmetry of space group R3m."]}, "run_times": {"this_property": ["r²SCAN+rVV10 single point with band energies, 5 runs (2 atoms, 486 k-points): from 5 s (bands at 1 k-point) to 9 s (bands at 753 k-points) on 4 vCPUs (AMD EPYC), summing to 32 s.", "BoltzTraP2, band interpolation and Boltzmann transport (2 atoms, 2 bands, 1,022 irreducible k-points): 10 s on 4 vCPUs (AMD EPYC).", "Together these used 2.8 vCPU-minutes."]}}